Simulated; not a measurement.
{"formula": "MnCuGaAl", "space_group": "Pmmm", "property": "magnetocrystalline anisotropy and orbital moments", "method": {"name": "r²SCAN with spin–orbit coupling, in the projected form, by second variation, summed by tetrahedra", "program": "dft", "known_error": "On 20 ferromagnetic metals in our tests, given their measured structures and orders, it had the measured easy direction for 16 and the anisotropy constant within a factor of two for 10, but another order can reverse its sign. r²SCAN has no unique form for spins that can tilt. On 60 random magnets with small cells, in the DFT code but with smearing, older PAW data and coarser k-meshes, the spin–orbit part in its multicollinear form, which we trust less, differed from the projected form's by a median of 21%, and had the other sign for 6. In the projected form, second variation came within 10% of self-consistent runs for 56 of the 58 of those that had both."}, "notes": ["The anisotropy field is 2K/M, the magnetic hardness is √(K/μ₀M²), and the bound on the energy product is for a coercivity as large as that field.", "The anisotropy is for 0 K, and includes the dipolar energy. We haven't tested the orbital moments against measurements.", "The remaining notes are on the crystal's structure and ground state.", "r²SCAN can give a metal moments that are too large, or that the real one lacks, and can choose the wrong order."], "structure": {"cell": {"a": 3.605, "b": 3.818, "c": 3.885}, "sites": [["Mn", "1a", 0, 0, 0], ["Cu", "1g", 0, 0.5, 0.5], ["Ga", "1f", 0.5, 0.5, 0], ["Al", "1d", 0.5, 0, 0.5]], "relaxed_in": "r²SCAN", "starting_structure": "a calculated one from the Alexandria database"}, "values": {"anisotropy_constant_MJ_per_m3": 0.049, "anisotropy_energy_meV_per_magnetic_atom": 0.016, "easy_axis": "c", "hard_axis": "a", "direction_is_clear_of_the_k_point_error": true, "anisotropy_field_T": 0.19, "magnetic_hardness_parameter": 0.39, "bound_on_the_energy_product_kJ_per_m3": 68, "spin_magnetisation_T": 0.64, "orbital_moments_μB": {"spins along c": {"Mn": 0.015, "Ga": -0.003, "Al": -0.001}, "spins along b": {"Mn": 0.015, "Ga": -0.001, "Al": -0.002}}}, "ground_state": {"method": "r²SCAN", "program": "dft", "energy_above_hull_meV_per_atom": 18, "magnetic_order": "ferromagnetic"}, "notes_on_the_results": {"notes": ["Spin–orbit coupling is added to the collinear state by second variation. In r²SCAN the spin moments within atomic spheres are Mn 3.19, Cu −0.05, Ga −0.09, Al −0.09 μB.", "The easiest direction is c. Spins along b cost 0.0162 meV per magnetic atom more, and along a, the hardest, 0.0708. The barrier between the first two is K = 0.049 MJ/m³, to within about 0.014 from the k-points and how they are summed.", "In meV per magnetic atom, the energy along b less that along c is made of +0.0171 from spin–orbit coupling in second variation with smearing, +0.0010 from removing the smearing and −0.0018 from the dipolar fields between the atoms (without a sample's shape). Half the change in each element's spin–orbit energy is Mn +0.0134, Cu +0.0051, Ga +0.0005, Al −0.0024. That splits what two elements cause together equally between them, and would add up to the first part if second order were exact.", "Orbital moments are means over a site's atoms, projected on orthogonalised (Löwdin) atomic orbitals, in second variation, and positive where parallel to the atom's spin.", "The dipolar part is summed over the spin density of the run without spin–orbit coupling. It leaves out each atom's field on itself, taking an atom to be all the points that lie nearest to it. With touching spheres as the atoms, it would be −0.0017 meV per magnetic atom, in place of −0.0018.", "In its projected form, r²SCAN sees the spin density only along the direction that is being tested, so a tilt of the spins away from that direction has no exchange field.", "The finest k-mesh has 5,488 points. The directions' energies are summed on it by tetrahedra, which have no smearing but converge more slowly with the k-mesh. The density, the spin and orbital moments and the elements' shares have a Gaussian smearing of 0.1 eV. The PAW data and the cutoff, of 528 eV, are the defaults of the DFT code."]}, "run_times": {"this_property": ["r²SCAN single point (4 atoms, 686 k-points, spin-polarised): 15 s on 4 vCPUs (Intel Xeon).", "NumPy and SciPy, dipolar sum over the spin density: 2 s on 4 vCPUs (Intel Xeon).", "r²SCAN single point with force-theorem magnetic anisotropy, continued from the converged state (4 atoms, 686 k-points, 5,488-point k-mesh for the non-self-consistent bands, spin-polarised): 2.0 min on 4 vCPUs (Intel Xeon).", "Together these used 9.0 vCPU-minutes."]}}